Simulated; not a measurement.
{"formula": "C14H15ClHg2I2N2OS", "space_group": "P-1", "property": "orbital make-up of the electronic states", "method": {"name": "r²SCAN+rVV10, with Löwdin's projections of the states", "program": "our DFT code", "known_error": "In our tests on 61 crystals, our DFT code and VASP agreed within 0.05 eV on a centre and 1 point on a share nine times in ten, but another choice of orbitals often changes a share by 10 to 60% of itself, and typically moves a centre by 0.1 eV, or by 0.3 for an early metal's d and 0.7 for a metal's p."}, "notes": ["Our DFT code projects the states on free atoms' orbitals, made orthogonal by Löwdin's method, and our own script averages over energy, so counts and shares are approximate.", "A shell's centre is the mean energy of the middle 80% of its filled states, over all its element's atoms, and its marks are the means around their 10% and 90% points. Its count includes its share of the bonds, so a formally empty shell has one too.", "What a shell has below the lowest energy that is counted, as in the 2s bands of N, O and F, is left out, so its count can be short.", "Energies are from the valence-band top, and states are counted down to −12 eV, or −17 for Hg 5d. A shell may have gaps between its marks, so its centre is a mean and needn't be a level. Weight in a distant band can pull a mark far out, and the centre too.", "The shares of the highest filled and the lowest empty state are means over any states that are degenerate with them. Those within 0.3 eV can differ, since a flatter band nearby can outweigh that state.", "The rest of the states lies in shells that aren't named, such as most elements' outer s, or in no orbital, as between the atoms. Most metals' empty p shells aren't projected on, so their neighbours' counts and shares take in part of that weight.", "These states are calculated without spin–orbit coupling, which would split Hg 5d and I 5p.", "The remaining notes are on the crystal's structure and ground state.", "In a crystal of molecules, the gap in r²SCAN+rVV10 was typically 35 to 45% narrower than by G₀W₀ in our tests."], "values": {"filled_shells": {"N 2p": {"electrons_per_atom": 3.6, "centre_eV": -4.5, "lower_mark_eV": -9.6, "upper_mark_eV": -1.1}, "H 1s": {"electrons_per_atom": 0.7, "centre_eV": -5.71, "lower_mark_eV": -9.5, "upper_mark_eV": -3.1}, "Hg 5d": {"electrons_per_atom": 9.9, "centre_eV": -5.75, "lower_mark_eV": -6.7, "upper_mark_eV": -4.5}, "C 2p": {"electrons_per_atom": 2.9, "centre_eV": -4.89, "lower_mark_eV": -9.1, "upper_mark_eV": -1.2}, "O 2p": {"electrons_per_atom": 4.9, "centre_eV": -2.76, "lower_mark_eV": -6.3, "upper_mark_eV": -0.3}, "S 3p": {"electrons_per_atom": 2.7, "centre_eV": -4.49, "lower_mark_eV": -6.4, "upper_mark_eV": -0.4}, "I 5p": {"electrons_per_atom": 5.5, "centre_eV": -0.88, "lower_mark_eV": -2.9, "upper_mark_eV": -0.2}, "Cl 3p": {"electrons_per_atom": 5.6, "centre_eV": -2.24, "lower_mark_eV": -4.6, "upper_mark_eV": -1.4}}, "shares_within_0.3_eV_of_the_valence_band_top_percent": {"I 5p": 54, "O 2p": 14, "C 2p": 11, "S 3p": 7, "N 2p": 5, "Hg 5d": 3, "H 1s": 1, "the rest": 5}, "shares_within_0.3_eV_of_the_conduction_band_bottom_percent": {"C 2p": 65, "N 2p": 27, "I 5p": 1, "the rest": 5}, "shares_of_the_highest_filled_state_percent": {"O 2p": 42, "S 3p": 20, "C 2p": 13, "I 5p": 11, "H 1s": 2, "N 2p": 2, "Hg 5d": 1, "the rest": 9}, "shares_of_the_lowest_empty_state_percent": {"C 2p": 66, "N 2p": 27, "I 5p": 1, "the rest": 5}}, "structure": {"cell": {"a": 8.45, "b": 9.506, "c": 13.568, "alpha": 69.49, "beta": 77.42, "gamma": 76.37}, "sites": [["N", "2i", 0.0242, 0.1168, 0.1009], ["N", "2i", 0.2891, 0.1067, 0.1965], ["H", "2i", 0.0286, 0.7784, 0.2934], ["H", "2i", 0.1428, 0.7777, 1.004], ["H", "2i", 0.1318, 0.4775, 0.635], ["H", "2i", 0.1788, 0.3257, 0.5786], ["H", "2i", 0.2216, 0.2138, 0.7823], ["H", "2i", 0.239, 0.8949, 0.3004], ["H", "2i", 0.3099, 0.9847, 0.9318], ["H", "2i", 0.3217, 0.6404, 0.8006], ["H", "2i", 0.3296, 0.3507, 0.3848], ["H", "2i", 0.3434, 0.391, 0.6056], ["H", "2i", 0.3583, 0.0705, 0.5548], ["H", "2i", 0.4218, 0.5125, 0.3059], ["H", "2i", 0.4195, 0.8979, 0.3715], ["H", "2i", 0.4505, 0.3307, 0.1271], ["H", "2i", 0.4905, 0.3961, 0.4308], ["Hg", "2i", 0.1372, 0.8322, 0.6066], ["Hg", "2i", 0.194, 0.3069, 0.0311], ["C", "2i", 0.014, 0.1259, 0.7727], ["C", "2i", 0.0713, 0.996, 0.1838], ["C", "2i", 0.1091, 0.8781, 0.938], ["C", "2i", 0.1523, 0.1211, 0.8142], ["C", "2i", 0.2017, 0.9946, 0.8976], ["C", "2i", 0.2105, 0.9949, 0.2318], ["C", "2i", 0.221, 0.4237, 0.5818], ["C", "2i", 0.3234, 0.8537, 0.6722], ["C", "2i", 0.3858, 0.4416, 0.3869], ["C", "2i", 0.3775, 0.7418, 0.7623], ["C", "2i", 0.3984, 0.9827, 0.6253], ["C", "2i", 0.4187, 0.113, 0.243], ["C", "2i", 0.4746, 0.9995, 0.333], ["C", "2i", 0.4936, 0.2421, 0.1964], ["O", "2i", 0.3155, 0.6823, 0.4547], ["S", "2i", 0.2326, 0.5596, 0.4508], ["I", "2i", 0.0316, 0.4987, 0.1519], ["I", "2i", 0.4819, 0.2744, 0.8986], ["Cl", "2i", 0.0895, 0.1816, 0.4623]], "relaxed_in": "r²SCAN+rVV10", "starting_structure": "a measured one from the Crystallography Open Database"}, "ground_state": {"method": "r²SCAN+rVV10", "program": "our DFT code", "energy_above_hull_meV_per_atom": 244, "magnetic_order": "none"}, "notes_on_the_results": {"notes": ["The remaining notes are on the crystal's structure and ground state.", "Its volume ends 7% smaller than in the measured structure from which it began. The calculation leaves out thermal and zero-point expansion."]}, "run_times": {"this_property": ["Our DFT code, r²SCAN+rVV10 single point with density of states (76 atoms, 3×3×3 k-mesh, 245-point k-mesh for the density of states): 11 min on 16 vCPUs (Intel Xeon)."]}}